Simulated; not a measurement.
{"formula": "Cu3SbSe4", "space_group": "I-42m", "property": "the elastic constants, and the bulk, shear and Young's moduli", "method": {"name": "small strains, starting from the crystal as relaxed in vdW-DF-cx", "program": "VASP 6.6.1", "run_in": "vdW-DF-cx", "as_run": ["VASP strained the relaxed crystal, in vdW-DF-cx."], "in_general": "The cell is strained slightly along each independent direction, its atoms are relaxed, and the elastic constants are read from the stresses, in the ground state's own method and magnetic order. The moduli are Hill's means for a dense polycrystal at 0 K. They say how a perfect crystal gives at first, and nothing of when it yields or breaks. Our DFT code, VASP or ABINIT gives the forces and stresses, and our own scripts fit the constants to them. Outside our DFT code they also relax the atoms, and they correct VASP's stress for its cutoff."}, "notes": ["VASP strained the relaxed crystal, in vdW-DF-cx."], "values": {"bulk_modulus_in_GPa": 66, "shear_modulus_in_GPa": 19, "Young's_modulus_in_GPa": 53}, "structure": {"cell": {"a": 5.659, "c": 11.249}, "sites": [["Cu", "2a", 0, 0, 0], ["Cu", "4d", 0, 0.5, 0.25], ["Sb", "2b", 0, 0, 0.5], ["Se", "8i", 0.2303, 0.2303, 0.1352]], "relaxed_in": "vdW-DF-cx", "starting_structure": "a measured one from the Crystallography Open Database"}, "notes_on_the_results": {"notes": ["Elastic constants in GPa (atoms relaxed under strains of about 2%, x along a and y in the plane of a and b): C₁₁ = 83.4, C₁₂ = 58.6, C₁₃ = 57.8, C₃₃ = 81.2, C₄₄ = 27.1, C₆₆ = 24.4.", "A polycrystal, by Hill's mean: bulk modulus 66.3 GPa, shear modulus 19.3 GPa, Young's modulus 52.8 GPa, Poisson's ratio 0.37."]}, "run_times": {"this_calculation": ["The learned potential PET-OMat, finite-difference Hessian to precondition DFT's relaxation, 4 runs (8 atoms): 8 s each on 4 vCPUs (Intel Xeon), summing to 32 s.", "VASP, vdW-DF-cx relaxation in a fixed cell for the elastic constants, 4 runs (8 atoms, 12×12×12 k-mesh, 3 steps): 17 to 37 min each on 16 vCPUs, summing to 1.7 h.", "Together these used 27 vCPU-hours."]}}